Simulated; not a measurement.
{"formula": "TlAgCa2Cl6", "space_group": "R3", "property": "spin–orbit splittings at the band edges", "method": {"name": "r²SCAN with spin–orbit coupling", "program": "dft", "known_error": "In our tests on 11 semiconductors with no atom heavier than tellurium, r²SCAN's split-off energies were typically 5% under the measured ones (in Carrier and Wei, arXiv:cond-mat/0403409), while its gaps are usually too narrow, and its spin splittings have had only one test against measurement (Sakano et al., arXiv:1205.3005)."}, "notes": ["The bands, and so the gap, were made self-consistent with spin–orbit coupling, with no atom moved.", "Coordinates of k are in the reciprocal axes of the conventional cell.", "The remaining notes are on the crystal's structure and ground state.", "r²SCAN+rVV10 puts Cu's and Ag's filled d levels too high, so such a compound's gap is typically 1 to 2 eV too narrow, and can close.", "With spin–orbit coupling a gap in r²SCAN+rVV10 is usually too narrow, so it needn't be nearer the real one than the gap without."], "values": {"r²SCAN_gap_without_the_coupling_eV": 4.19, "r²SCAN_gap_with_the_coupling_eV": 3.98, "valence_top_at": "near k = (0, 0.28, 1.47)", "conduction_bottom_at": "near k = (0, 0.03, 1.47)", "valence_spin_splitting_meV": 28, "conduction_spin_splitting_meV": 11, "conduction_spin_splitting_coefficient_α_eV_Å": 0.2}, "structure": {"cell": {"a": 7.149, "c": 18.531}, "sites": [["Tl", "3a", 0, 0, 0], ["Ag", "3a", 0, 0, 0.4759], ["Ca", "3a", 0, 0, 0.27], ["Ca", "3a", 0, 0, 0.78], ["Cl", "9b", 0.0091, 0.3589, 0.5305], ["Cl", "9b", 0.0136, 0.589, 0.0324]], "relaxed_in": "r²SCAN+rVV10", "starting_structure": "a calculated one from the Alexandria database"}, "ground_state": {"method": "r²SCAN+rVV10", "program": "dft", "energy_above_hull_meV_per_atom": 46, "magnetic_order": "none"}, "notes_on_the_results": {"notes": ["Without the coupling, neither edge is a threefold level that lies clear of the other bands, so no split-off energy is given.", "Spins at the valence edge: the band's two branches lie 28 meV apart. The edge is a valley away from the k-points at which time reversal makes them meet, so it has no linear coefficient. Of such points the band comes nearest to the edge at Γ, 18 meV lower, near which its branches part by 2αk, with α of 0.18 eV Å along [0 0 1] and next to nothing across it.", "Spins at the conduction edge: the band's two branches lie 11 meV apart. The edge lies 0.030 Å⁻¹ from the zone-boundary point k = (0, 0, 1.5), where time reversal makes them meet, and 2.5 meV lower than the band there. Near that point they part by 2αk, with a linear coefficient α of 0.20 eV Å across [0 0 1] and next to nothing along it. The spins circle round the point at right angles to k, in Rashba's pattern. Their component along any one axis makes up at most 50% of their squared length, with each direction of k weighted by its splitting squared. Rashba's pattern makes up 95% of the spins' squared length, with the same weights."]}, "run_times": {"this_property": ["r²SCAN single point, 2 runs (10 atoms): 11 s (50 k-points) and 19 s (162 k-points) on 4 vCPUs (Intel Xeon).", "r²SCAN single point with band energies, 3 runs (10 atoms, 50 k-points): from 16 s (bands at 25 k-points) to 37 s (bands at 30 k-points) on 4 vCPUs (Intel Xeon), summing to 79 s.", "r²SCAN+SOC single point with band energies (10 atoms, 50 k-points, with a search for the band edges over many further k-points): 41 s on 16 vCPUs (Intel Xeon).", "Together these used 18 vCPU-minutes."]}}